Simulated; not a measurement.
{"formula": "BaAu2Al2", "space_group": "I4/mmm", "property": "Bader charges", "method": {"name": "r²SCAN, with Bader's analysis of the density", "program": "our DFT code", "known_error": "In our tests on over 100 crystals, our DFT code's and VASP's mean charges of an element differed by 0.01 e in the median, and by about 0.3 e at most, in perchlorates, where our DFT code's match a calculation with all the electrons."}, "notes": ["A Bader charge is not an oxidation state: in a salt it's usually smaller, and in an alloy it also counts how the atoms share the space.", "Our own script averages the atoms' charges, and gives any maximum of the density on a bond between two like atoms of a non-metal or metalloid to those atoms.", "Electrons between the atoms, as in an electride, count as an atom's unless the density has a maximum there.", "The values leave out spin–orbit coupling."], "caution": "The crystal's structure or ground state is in some doubt; see the notes after the results.", "structure": {"cell": {"a": 4.701, "c": 10.627}, "sites": [["Ba", "2a", 0, 0, 0], ["Au", "4d", 0, 0.5, 0.25], ["Al", "4e", 0, 0, 0.3602]], "relaxed_in": "r²SCAN", "starting_structure": "a calculated one from the Open Quantum Materials Database"}, "values": {"mean_charges_e": {"Ba": 1.3, "Au": -1.72, "Al": 1.07}, "mean_basin_volumes_Å3": {"Ba": 26.1, "Au": 30.9, "Al": 14.8}}, "ground_state": {"method": "r²SCAN", "program": "our DFT code", "energy_above_hull_meV_per_atom": 112, "magnetic_order": "none"}, "notes_on_the_results": {"notes": ["The remaining notes are on the crystal's structure and ground state.", "Another structure of this formula, one built by analogy with a form of BaPt₂Ga₂, in space group C2/c, lies 112 meV per atom below the crystal."]}, "run_times": {"this_property": ["Our DFT code, r²SCAN single point with Bader charges (5 atoms, 864 k-points): 12 s on 4 vCPUs (AMD EPYC)."]}}